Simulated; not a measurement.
{"formula": "Mg4Co7As6", "space_group": "Im-3m", "property": "magnetocrystalline anisotropy and orbital moments", "method": {"name": "r²SCAN with spin–orbit coupling, in the projected form, by second variation, summed by tetrahedra, without the spins' canting", "program": "dft", "known_error": "On 20 ferromagnetic metals in our tests, given their measured structures and orders, it had the measured easy direction for 16 and the anisotropy constant within a factor of two for 10, but another order can reverse its sign. r²SCAN has no unique form for spins that can tilt. On 60 random magnets with small cells, in the DFT code but with smearing, older PAW data and coarser k-meshes, the spin–orbit part in its multicollinear form, which we trust less, differed from the projected form's by a median of 21%, and had the other sign for 6."}, "notes": ["The anisotropy is for 0 K, and includes the dipolar energy. We haven't tested the orbital moments against measurements.", "The remaining notes are on the crystal's structure and ground state.", "r²SCAN puts the magnetic metals Cr, Fe and Co too low in energy beside many of their compounds, so one that has been made can seem unstable, most of all where that element is among its competing phases.", "r²SCAN can give a metal moments that are too large, or that the real one lacks, and can choose the wrong order."], "caution": "The crystal's structure or ground state is in some doubt; see the notes after the results.", "structure": {"cell": {"a": 7.727}, "sites": [["Mg", "8c", 0.25, 0.25, 0.25], ["Co", "2a", 0, 0, 0], ["Co", "12d", 0.25, 0, 0.5], ["As", "12e", 0.3154, 0, 0]], "relaxed_in": "r²SCAN", "starting_structure": "a guess, made by putting other elements into another crystal's structure, and relaxing or resizing it with learned potentials"}, "values": {"anisotropy_constant_MJ_per_m3": -0.044, "anisotropy_energy_meV_per_magnetic_atom": -0.011, "easy_plane_at_right_angles_to": "c", "direction_is_clear_of_the_k_point_error": true, "orbital_moments_μB": {"spins along c": {"Co1": 0.003, "Co2": 0.036}, "spins along a": {"Co1": 0.006, "Co2": 0.034}}}, "ground_state": {"method": "r²SCAN", "program": "dft", "energy_above_hull_meV_per_atom": 78, "magnetic_order": "ferrimagnetic", "kind_of_order_is_decided_in_this_method": false}, "notes_on_the_results": {"notes": ["In the calculated order, spins are opposed in 2/3 of the Co2–Co2 pairs at 2.73 Å and in none at 3.86 Å. An element's sites are numbered as they come in the structure. The real crystal's pattern can be another.", "Spin–orbit coupling is added to the collinear state by second variation. In r²SCAN the spin moments within atomic spheres are Co1 −0.12; Co2 0.60 and −0.99 μB.", "The spins lie in the plane at right angles to c. Along c they cost 0.0106 meV per magnetic atom more, so K = −0.044 MJ/m³, to within about 0.006 from the k-points and how they are summed. The order has less symmetry than the crystal, and these directions are for one of its domains.", "In meV per magnetic atom, the energy along a less that along c is made of −0.0091 from spin–orbit coupling in second variation with smearing, −0.0004 from removing the smearing and −0.0011 from the dipolar fields between the atoms (without a sample's shape). Half the change in each element's spin–orbit energy is Mg −0.0001, Co +0.0004, As −0.0088. That splits what two elements cause together equally between them, and would add up to the first part if second order were exact.", "Orbital moments are means over a site's atoms, projected on orthogonalised (Löwdin) atomic orbitals, in second variation, and positive where parallel to the atom's spin.", "The dipolar part is summed over the spin density of the run without spin–orbit coupling. It leaves out each atom's field on itself, taking an atom to be all the points that lie nearest to it. With touching spheres as the atoms, it would be −0.0008 meV per magnetic atom, in place of −0.0011.", "In its projected form, r²SCAN sees the spin density only along the direction that is being tested, so a tilt of the spins away from that direction has no exchange field. Symmetry lets the spins cant when they lie along some of these directions. The projected form leaves out the energy of that canting, which can exceed the whole anisotropy, and reverse its sign.", "The finest k-mesh has 1,728 points. The directions' energies are summed on it by tetrahedra, which have no smearing but converge more slowly with the k-mesh. The density, the spin and orbital moments and the elements' shares have a Gaussian smearing of 0.1 eV. The PAW data and the cutoff, of 561 eV, are the defaults of the DFT code.", "The remaining notes are on the crystal's structure and ground state.", "The magnetic order is undecided, since the lowest states are too close to rank with confidence.", "A non-collinear magnetic order, of which none was calculated, is likely to be lower.", "In its magnetic order, a distortion strains the crystal by up to 0.3%, which is averaged out in the structure that is given."]}, "run_times": {"this_property": ["r²SCAN single point (17 atoms, 6×6×6 k-mesh, spin-polarised): 26 s on 8 vCPUs (Intel Xeon).", "NumPy and SciPy, dipolar sum over the spin density: 7 s on 8 vCPUs (Intel Xeon).", "r²SCAN single point with force-theorem magnetic anisotropy, continued from the converged state (17 atoms, 6×6×6 k-mesh, 12×12×12 k-mesh for the non-self-consistent bands, spin-polarised): 3.2 min on 8 vCPUs (Intel Xeon).", "Together these used 30 vCPU-minutes."]}}